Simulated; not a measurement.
{"formula": "FeRuO4", "space_group": "P2_1/c", "property": "Bader charges", "method": {"name": "r²SCAN+U (U = 2.5 eV on Fe), with Bader's analysis of the density", "program": "our DFT code", "known_error": "In our tests on over 100 crystals, our DFT code's and VASP's mean charges of an element differed by 0.01 e in the median, and by about 0.3 e at most, in perchlorates, where our DFT code's match a calculation with all the electrons."}, "notes": ["Sites are numbered by element in the order of the structure's list, and are given only where an element's atoms differ by 0.05 e or more.", "A Bader charge is not an oxidation state: in a salt it's usually smaller, and in an alloy it also counts how the atoms share the space.", "Our own script averages the atoms' charges, and gives any maximum of the density on a bond between two like atoms of a non-metal or metalloid to those atoms.", "The remaining notes are on the crystal's structure and ground state.", "r²SCAN+U can choose the wrong magnetic order, or give one to a crystal that really has none."], "caution": "The crystal's structure or ground state is in some doubt; see the notes after the results.", "structure": {"cell": {"a": 5.486, "b": 4.571, "c": 5.484, "beta": 113.27}, "sites": [["Fe", "2a", 0, 0, 0], ["Ru", "2d", 0.5, 0, 0.5], ["O", "4e", 0.1616, 0.1924, 0.3592], ["O", "4e", 0.3539, 0.7064, 0.6623]], "relaxed_in": "r²SCAN+U (U = 2.5 eV on Fe)", "starting_structure": "a calculated one from the Alexandria database"}, "values": {"mean_charges_e": {"Fe": 1.97, "Ru": 2.17, "O": -1.03}, "charges_of_unlike_sites_e": {"O1": -1.06, "O2": -1.01}, "mean_basin_volumes_Å3": {"Fe": 7.5, "Ru": 9.7, "O": 11.5}}, "ground_state": {"method": "r²SCAN+U", "program": "our DFT code", "energy_above_hull_meV_per_atom": 0, "magnetic_order": "antiferromagnetic"}, "notes_on_the_results": {"notes": ["The remaining notes are on the crystal's structure and ground state.", "The crystal has moments on Ru, which has no U, and in our tests on such compounds the gap in r²SCAN+U was typically a third of HSE06's.", "The ground state leaves out spin–orbit coupling, which is strong on Ru, and can change or remove the moments, and with them the order and any gap."]}, "run_times": {"this_property": ["Our DFT code, r²SCAN+U single point with Bader charges (12 atoms, 288 k-points, spin-polarised): 34 s on 16 vCPUs (AMD EPYC)."]}}